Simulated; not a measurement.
{"series": "On bare MgO(100), one Mg atom takes one hfac after another", "what_changes": "their number", "about": "These values are gathered from the members' own records, and the series may have further members that aren't given here. A pair of members is compared in the methods that have both. The methods disagree on it if two put it in opposite orders, each by more than any stated margin, and it's otherwise too close to tell if one is within that margin. Signs are counted likewise. A percentage is null where the mean size is within the margin. Agreement between methods doesn't show that they're right.", "quantities": [{"quantity": "the energy to take up the last ligand from its acid, in eV", "methods_and_checks": ["A model of a step in thermal atomic layer etching. Materials and reagents are varied systematically, so this pair needn't be a known or workable etch. Each value is the energy of its equation's right side less the left, so a large positive one is a very unfavourable step. What isn't in square brackets is a gas. Each gas is the one written molecule, though some would condense or form dimers, as those of Al and Ga do strongly. Plane-wave PAW DFT, with no zero-point terms. Learned potentials proposed the structures, r²SCAN+rVV10 converged them, and any other method is a single point on those. RPBE has no dispersion term, so can put a state that dispersion binds, as it does a large adsorbed molecule, far too high. This sort missed our check against whether acetylacetone etches oxide powders continuously, a little or not at all, which tests only an order. Over 9 cases, the energy of an atom's whole removal from one flat face in r²SCAN+rVV10 put 7 of 20 like pairs (35%) in the measured order, where the mark was 75% and chance gives 50%. So these energies alone don't tell which oxides an acid etches. No other acid was tested. Split afterwards, 4 of 6 pairs of one valence were right, but only 3 of the other 14. The likely reason is that these energies lack the entropy of the gas that is used up, and so favour a metal that takes more ligands. With two or more ligands on the atom, one search alone can miss a far lower form. "], "members": [{"member": "1", "note": "[surface] + Hhfac → [Mg with 1 hfac, 1 H]. hfac is hexafluoroacetylacetonate.", "r²SCAN+rVV10": -2.21, "HSE06-D3(BJ)": -2.11, "rev-vdW-DF2": -1.67, "RPBE": -0.18, "ωB97M-V": -2.17}, {"member": "2", "note": "[Mg with 1 hfac, 1 H] + Hhfac → [Mg with 2 hfac, 2 H]. hfac is hexafluoroacetylacetonate. By DFT, the surface with 2 hfac on its Mg atom and 2 H on its O atoms is metastable by about 0.3 eV. Its own record lists a doubt.", "r²SCAN+rVV10": -1.35, "HSE06-D3(BJ)": -1.37, "rev-vdW-DF2": -1.17, "RPBE": -0.5, "ωB97M-V": -1.34}], "agreement": {"margin": 0.03, "all methods but RPBE": {"on_each_member's_sign": {"agree": 2, "disagree": 0}, "on_each_pair's_order": {"agree": 1, "disagree": 0}}, "all methods": {"on_each_member's_sign": {"agree": 2, "disagree": 0}, "on_each_pair's_order": {"agree": 0, "disagree": 1}}, "HSE06-D3(BJ) against r²SCAN+rVV10": {"on_each_member's_sign": {"agree": 2, "disagree": 0}, "on_each_pair's_order": {"agree": 1, "disagree": 0}, "mean_difference": 0.04, "mean_absolute_difference_as_percent_of_the_mean_size": 3.4, "mean_absolute_difference_in_changes_between_members_as_percent_of_their_mean_size": 14.0}, "rev-vdW-DF2 against r²SCAN+rVV10": {"on_each_member's_sign": {"agree": 2, "disagree": 0}, "on_each_pair's_order": {"agree": 1, "disagree": 0}, "mean_difference": 0.36, "mean_absolute_difference_as_percent_of_the_mean_size": 20.2, "mean_absolute_difference_in_changes_between_members_as_percent_of_their_mean_size": 41.9}, "ωB97M-V against r²SCAN+rVV10": {"on_each_member's_sign": {"agree": 2, "disagree": 0}, "on_each_pair's_order": {"agree": 1, "disagree": 0}, "mean_difference": 0.025, "mean_absolute_difference_as_percent_of_the_mean_size": 1.4, "mean_absolute_difference_in_changes_between_members_as_percent_of_their_mean_size": 3.5}, "RPBE against r²SCAN+rVV10": {"on_each_member's_sign": {"agree": 2, "disagree": 0}, "on_each_pair's_order": {"agree": 0, "disagree": 1}, "mean_difference": 1.44, "mean_absolute_difference_as_percent_of_the_mean_size": 80.9, "mean_absolute_difference_in_changes_between_members_as_percent_of_their_mean_size": 137.2}}}]}